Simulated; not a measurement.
{"formula": "Rb2LiAsO4", "space_group": "Cmc2_1", "property": "Pockels effect", "method": {"name": "r²SCAN perturbation theory for χ⁽²⁾, the Raman tensors, the Born charges and the vibrations at Γ, in a clamped cell at 0 K and at low optical frequency", "program": "The DFT code, with our own scripts for combining those by Veithen, Gonze and Ghosez's formula", "known_error": "In our tests on ten bulk crystals with gaps over 1.5 eV in r²SCAN, a main entry was typically 16% from the measured one and 0.6 to 1.3 times it, but three or four times off against films of AlN and GaN, and other entries were rougher."}, "notes": ["r is in Voigt's notation, with x, y and z along a, b and c. Symmetry gives the entries that aren't listed, and all change sign in the inverted crystal.", "Each largest value is over all polarisations of the light and directions of the field. The field's sense, which isn't given, is the one that makes r positive, and its parts' signs follow that.", "A field E changes the refractive index n by −n³rE/2.", "The remaining notes are on the crystal's structure and ground state.", "The gap in r²SCAN is typically 20 to 30% too narrow, by our tests."], "structure": {"cell": {"a": 5.803, "b": 11.713, "c": 7.876}, "sites": [["Rb", "4a", 0, 0.0583, 0], ["Rb", "4a", 0, 0.3962, 0.1483], ["Li", "4a", 0, 0.2039, 0.4192], ["As", "4a", 0, 0.3103, 0.7055], ["O", "4a", 0, 0.1666, 0.6732], ["O", "4a", 0, 0.3665, 0.5062], ["O", "8b", 0.2373, 0.355, 0.8107]], "relaxed_in": "r²SCAN", "starting_structure": "a measured one from the Crystallography Open Database"}, "values": {"largest_r_pm_per_V": 1.8, "largest_n3r_pm_per_V": 7.36, "largest_n3r_over_the_permittivity_along_the_field_pm_per_V": 1.05, "of_the_largest_r": {"light_polarised": "at θ = 53° from z and φ = 0° from x", "field": "at θ = 74° from z and φ = 0° from x", "electrons_part_pm_per_V": 0.68, "ions_part_pm_per_V": 1.12, "clamped_permittivity_along_the_field": 7.02, "vibrations_that_give_most": [{"frequency_cm-1": 93, "part_pm_per_V": 0.64, "kinetic_energy": "51% on Rb, 34% on O and 14% on As"}, {"frequency_cm-1": 376, "part_pm_per_V": 0.61, "kinetic_energy": "76% on O and 22% on As"}]}, "r_pm_per_V": {"r51": -1.79, "r13": -1.73, "r33": 1.58, "r42": 0.56, "r23": 0.35}, "electrons_parts_pm_per_V": {"r51": -0.66, "r13": -0.67, "r33": 0.53, "r42": 0.21, "r23": 0.21}, "ions_parts_pm_per_V": {"r51": -1.12, "r13": -1.06, "r33": 1.05, "r42": 0.35, "r23": 0.14}, "refractive_indices_for_light_polarised": {"along a": 1.598, "along b": 1.596, "along c": 1.602}}, "ground_state": {"method": "r²SCAN", "program": "dft", "energy_above_hull_meV_per_atom": 0, "magnetic_order": "none"}, "notes_on_the_results": {"notes": ["The electrons' response keeps r²SCAN's own gap, which is about 4.6 eV on its k-mesh, though a mesh can miss the band edges. The cell is clamped, as above its acoustic resonances, so the part that a piezoelectric strain adds is left out.", "The product n³r is largest for about the same light and field as r.", "The ratio of n³r to the clamped permittivity along the field is largest for about the same light and field as r."]}, "run_times": {"this_property": ["r²SCAN DFPT Raman tensors and χ⁽²⁾ with their ground state (16 atoms, 18 k-points, 48-point k-mesh for the density and further k-points of its own for the field's response): 2.1 min on 16 vCPUs (Intel Xeon).", "r²SCAN DFPT Γ-point phonons, permittivity and Born charges with their ground state (16 atoms, 45 k-points, further k-points of its own for the field's response): 51 s on 16 vCPUs (Intel Xeon).", "Together these used 48 vCPU-minutes."]}}